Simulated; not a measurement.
{"formula": "AlSbO3", "space_group": "P2_12_12_1", "property": "effective masses", "method": {"name": "r²SCAN+rVV10 without spin–orbit coupling or phonons, as the bare bands' conductivity masses, averaged over each edge's carriers at 300 K", "program": "The DFT code and BoltzTraP2 26.3.1", "known_error": "We have no test on bands as narrow as its holes', whose masses depend strongly on the functional, and whose real carriers often hop as small polarons, while in our tests the electrons' masses of 12 semiconductors were 8% off HSE06's."}, "notes": ["The layers lie in the ab plane.", "A carrier's mass is the harmonic mean over directions.", "The distance to the next band is the least at one k-point, among the states within 0.1 eV of the edge.", "Spin–orbit coupling on its heavy atoms can change the masses markedly.", "Coordinates of k are in the reciprocal axes of the conventional cell.", "The remaining notes are on the crystal's structure and ground state.", "The gap in r²SCAN+rVV10 is typically 20 to 30% too narrow, by our tests."], "caution": "The crystal's structure or ground state is in some doubt; see the notes after the results.", "structure": {"cell": {"a": 5.025, "b": 5.39, "c": 11.163}, "sites": [["Al", "4a", 0.2439, 0.0819, 0.4885], ["Sb", "4a", 0.2455, 0.4346, 0.191], ["O", "4a", 0.0943, 0.651, 0.0495], ["O", "4a", 0.1058, 0.9607, 0.8482], ["O", "4a", 0.234, 0.1518, 0.0906]], "relaxed_in": "r²SCAN+rVV10", "starting_structure": "a calculated one from the Alexandria database"}, "values": {"electron_mass_mₑ": 1.7, "electron_masses_by_direction_mₑ": {"along a": 1.3, "along c": 1.5, "along b": 2.9}, "electron_mass_within_layers_mₑ": 1.8, "electron_density_of_states_mass_mₑ": 3.0, "effective_density_of_conduction_states_at_300_K_per_cm3": 1.3e+20, "conduction_bottom_at": "zone-boundary point k = (0.5, 0.5, 0)", "distance_to_the_next_conduction_band_eV": 0.0, "hole_mass_mₑ": 5.1, "hole_masses_by_direction_mₑ": {"along b": 3.1, "along c": 4.6, "along a": 19}, "hole_mass_within_layers_mₑ": 5.3, "hole_density_of_states_mass_mₑ": 10, "effective_density_of_valence_states_at_300_K_per_cm3": 8.1e+20, "valence_top_at": "near k = (0.02, 0.34, 0.01)", "distance_to_the_next_valence_band_eV": 0.0}, "ground_state": {"method": "r²SCAN+rVV10", "program": "dft", "energy_above_hull_meV_per_atom": 117, "magnetic_order": "none"}, "notes_on_the_results": {"notes": ["Two bands meet at the conduction bottom, to within 5 meV.", "The remaining notes are on the crystal's structure and ground state.", "Another structure of this formula, one from Alexandria in space group R-3, lies 116 meV per atom below the crystal."]}, "run_times": {"this_property": ["r²SCAN+rVV10 single point with band energies, 6 runs (20 atoms, 36 k-points): from 18 s (bands at 42 k-points) to 46 s (bands at 252 k-points) on 16 vCPUs (Intel Xeon), summing to 3.0 min.", "r²SCAN+rVV10 single point with band energies (20 atoms, 36 k-points, bands at 2 k-points): 19 s on 4 vCPUs (Intel Xeon).", "BoltzTraP2, band interpolation and Boltzmann transport (20 atoms, 8 bands, 619 irreducible k-points): 23 s on 4 vCPUs (Intel Xeon).", "Together these used 51 vCPU-minutes."]}}